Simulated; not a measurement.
{"formula": "K2TlPu3O12", "space_group": "R-3m", "property": "refractive index and optical absorption", "method": {"name": "r²SCAN by independent particles, moved to HSE06's gap, without excitons, local fields, phonons or spin–orbit coupling", "program": "dft", "known_error": "We have no test on magnets, and in our tests on 54 other crystals with direct gaps over 1.2 eV, it missed the refractive index measured below the gap by 3% on average."}, "notes": ["In a magnet one shift for all transitions is crude, and those within an ion's own shell, which colour many such crystals, are missing. With Tl and Pu, spin–orbit coupling could lower the edge by anything from almost nothing to about 1.2 eV, and no value from this spectrum is corrected for that. If p, d or f levels of Tl and Pu form a band edge, spin–orbit coupling mixes them, which can brighten a weak or forbidden transition, though not one that parity forbids, and can shrink the spread between polarisations. r²SCAN misplaces the f levels of Pu, so the transitions from or to them are unreliable.", "Spin–orbit coupling, which is left out, splits a partly filled f shell, and may change the gap and this spectrum markedly.", "The onsets share the error of HSE06's gap. We have no test on such magnets, and in our tests on four magnetic dioxides of actinides HSE06 missed the measured gap by 0.3 eV on average.", "Coordinates of k are in the reciprocal axes of the conventional cell.", "The remaining notes are on the crystal's structure and ground state.", "A partly filled 5f shell has several states in r²SCAN, and a calculation can end in one that is up to 0.1 eV per atom above the lowest, with another gap and another ranking of the magnetic orders.", "r²SCAN puts the filled 5f levels of plutonium too high and the empty ones too low, so the real gap may be much wider than r²SCAN's, as it was by 1.5 to 2 eV in our tests of three dioxides.", "With spin–orbit coupling a gap in r²SCAN is usually too narrow, so it needn't be nearer the real one than the gap without.", "r²SCAN can choose the wrong magnetic order, or give one to a crystal that really has none."], "caution": "Some of these results are doubtful; see the notes after them.", "values": {"refractive_index_at_long_wavelengths": 2.27, "electronic_permittivity": 5.15, "refractive_index_at_589_nm": 2.57, "refractive_index_at_589_nm_by_polarisation": {"across c": 2.71, "along c": 2.24}, "birefringence_at_long_wavelengths": 0.193, "birefringence_at_589_nm": 0.485, "abbe_number": null, "onset_of_direct_absorption_at_1_per_μm_eV": 2.43, "onset_above_band_gap_eV": 0.32, "onset_of_direct_absorption_at_10_per_μm_eV": 2.58, "direct_absorption_at_589_nm_per_μm": 0, "efficiency_of_an_ideal_solar_cell_0.5_μm_thick_by_direct_absorption_percent": 12.4}, "structure": {"cell": {"a": 7.888, "c": 17.374}, "sites": [["K", "6c", 0, 0, 0.3889], ["Tl", "3a", 0, 0, 0], ["Pu", "9d", 0.5, 0, 0.5], ["O", "18h", 0.1299, 0.8701, 0.1422], ["O", "18h", 0.1313, 0.8687, 0.734]], "relaxed_in": "r²SCAN", "starting_structure": "a calculated one from the Alexandria database"}, "ground_state": {"method": "r²SCAN", "program": "dft", "energy_above_hull_meV_per_atom": 88, "magnetic_order": "ferrimagnetic", "kind_of_order_is_decided_in_this_method": false}, "notes_on_the_results": {"notes": ["Every transition is moved up by 0.91 eV, which makes the least direct gap 2.11 eV, as in HSE06. That is also its band gap.", "The transition across r²SCAN's least direct gap, at the zone-boundary point k = (0, 0, 1.5), is forbidden or nearly so: its Kane energy 2|p|²/m is under 0.01 eV. The first transition at that point whose mean Kane energy is 1 eV or more lies 2.00 eV higher.", "Direct absorption that is under 1 per μm, but can still matter in a thick piece, begins at the least direct gap of 2.11 eV.", "Some polarisation reaches 1 per μm at 2.41 eV, and at 2.76 eV all of them do, a spread of 0.35 eV. By axis, it is first reached at 2.42 eV across c and 2.76 eV along c.", "Up to 9 eV, the mean ε₂, smoothed by 0.1 eV, has peaks of 6.7 at 3.0 eV, 3.4 at 6.3 eV and 4.4 at 7.6 eV.", "The mean index rises by 0.5881 from 656 to 486 nm, for an Abbe number of 2.7, which doesn't count, since the crystal absorbs at or near those wavelengths.", "Sunlight (AM1.5G) offers 12.3 mA/cm² above the band gap of 2.11 eV, of which a film 500 nm thick on a mirror, with no reflection at its front, absorbs 7.5. With only the radiative loss of a perfect absorber with that gap, a film's efficiency would be 12.4%.", "The order of its spins splits polarisations that the given structure makes alike, so the spread of the onsets is unsure, and the birefringence may owe something to that order.", "The remaining notes are on the crystal's structure and ground state.", "The ground state's moments on plutonium are the spins alone, without the orbital moments that spin–orbit coupling brings. The real moments on plutonium, and their order, may be quite different, or they may vanish.", "The magnetic order is undecided, since the lowest states are too close to rank with confidence."]}, "run_times": {"this_property": ["HSE06 single point with band energies, 2 runs (18 atoms, 3×3×3 k-mesh, bands at 5 k-points, spin-polarised): 5.2 to 6.2 min each on 16 vCPUs (Intel Xeon).", "PBEsol+U single point, 2 runs (18 atoms, 2×2×2 k-mesh, spin-polarised): 35 to 36 s each on 4 vCPUs (Intel Xeon).", "PBEsol+U search for the lowest filling of the orbitals (18 atoms, 2×2×2 k-mesh, spin-polarised, light settings): 31 s on 4 vCPUs (Intel Xeon).", "r²SCAN single point with independent-particle optics, 2 runs (18 atoms, 196 k-points, spin-polarised): 2.2 min (1 k-point for the optics, 61 empty bands) and 7.9 min (99 empty bands, k·p interpolation between the k-points) on 16 vCPUs.", "Together these used 5.8 vCPU-hours."]}}